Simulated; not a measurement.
{"material": "amorphous Pr₀.₇Al₀.₃O₁.₅ on 4H-SiC", "family": "amorphous insulators on GaN and silicon carbide", "design": {"channel": "4H-SiC", "host": "Pr", "guest": "Al", "share": 0.3, "nitrogen": 0}, "what": "one cell of amorphous Pr₀.₇Al₀.₃O₁.₅", "formula": "Al12Pr28O60", "method": "Quenched from the melt with the learned potential PET-MAD, which also gave the vibrations, and relaxed with its cell in r²SCAN (our DFT code). The gap with vibrations is from one snapshot, so its difference from the gap at rest is noisy. A gap is at Γ. It passes over one filled level for every 20 anions, and up to as many empty ones that are spread over fewer than ten atoms. The optical permittivity is from r²SCAN in VASP.", "check_against_measurements": {"summary": "Barriers for holes were compared with 18 photoemission values from three groups, mostly of simple oxides on GaN. A change of insulator within one group's values was 0.63 eV off, against 1.03 eV for predicting no change, but among the metal oxides alone it was hardly better than predicting no change. Barriers for electrons failed the same check (1.6 eV off, no better than no change), and oxynitrides, the interface's own dipole and the other properties are unchecked.", "properties": {"barrier for holes": {"bar": "missed, with an error in a change of 0.63 eV, where 0.5 was allowed and predicting no change gives 1.03", "least_change_taken_as_resolved": "0.65 eV"}}, "failed": {"barrier for electrons": "an error in a change of 1.63 eV, against a bar of 0.50 and 1.60 for predicting no change"}}, "known_limit": "Against 12 measured cases on GaN and SiC, ten of this method's conduction edges were within about 0.8 eV, as often high as low. MgO's was about 3 eV too low, and that of an oxide of Al and Ti 1.5 eV too high. So a change in the barrier for electrons between insulators was no better than predicting none. Where our DFT code holds a lanthanide's 4f shell in the core, it uses pslibrary's PAW files with an added f projector. That projector was set by agreement with VASP, so a repeat in VASP isn't wholly independent.", "caveats": ["The learned potential treated Pr as La. DFT has Pr with its 4f shell in the core, so the edges leave out any 4f levels.", "By our own rule, a cell is partly crystallised if its cations' strongest Bragg peak is over half a perfect crystal's. Glassy ones have 0.15 to 0.4 of it, and some lie between.", "The hybrid's gaps of these glasses can miss those of real films by about 2 eV either way. Silica's is 9.9 eV against a measured 8.9 (Afanas'ev and Stesmans, 2000), and MgO's barriers on GaN are 2.3 eV for holes and 0.1 for electrons, against a measured 1.2 and 2.8 (Supardan and colleagues, 2019)."], "quench_ps": 13.8, "partly_crystallised": false, "density_g_cm3": 5.749, "optical_permittivity_zz": 3.793, "gap_ev": {"r2scan": 4.223, "hse06": 5.169, "dielectric_dependent_pbe0": 6.024, "dielectric_dependent_pbe0_with_vibrations": 5.722}, "cations": {"Al": {"anions_around": 4.083, "median_bond_angstrom": 1.76}, "Pr": {"anions_around": 6.821, "median_bond_angstrom": 2.473}}, "largest_force_left_ev_angstrom": 0.041, "structure_from_learned_potential": {"lattice_angstrom": [[11.563, 0.0, 0.0], [0.0, 11.563, 0.0], [0.0, 0.0, 11.563]], "sites_fractional": [["O", 0.9684, 0.5683, 0.6984], ["Al", 0.0179, 0.2473, 0.1161], ["Pr", 0.2826, 0.4097, 0.4764], ["Al", 0.3396, 0.9175, 0.6939], ["O", 0.1183, 0.401, 0.8378], ["O", 0.0677, 0.8241, 0.8144], ["O", 0.7512, 0.9761, 0.9954], ["Al", 0.0764, 0.6837, 0.4679], ["Al", 0.1057, 0.8496, 0.2545], ["Pr", 0.8422, 0.1501, 0.907], ["O", 0.9567, 0.8539, 0.2662], ["O", 0.7936, 0.1768, 0.5977], ["Pr", 0.133, 0.009, 0.9576], ["Pr", 0.6261, 0.3703, 0.8884], ["O", 0.7304, 0.6689, 0.4918], ["O", 0.2131, 0.9996, 0.6794], ["O", 0.9252, 0.55, 0.1877], ["O", 0.6374, 0.1423, 0.8393], ["Pr", 0.2953, 0.414, 0.9326], ["O", 0.7594, 0.4715, 0.9991], ["Pr", 0.1239, 0.5494, 0.1803], ["Al", 0.9728, 0.4838, 0.5708], ["O", 0.4802, 0.3805, 0.3797], ["O", 0.7522, 0.7872, 0.1398], ["O", 0.5386, 0.7766, 0.9236], ["Pr", 0.8393, 0.6795, 0.3038], ["O", 0.4423, 0.2948, 0.8545], ["Pr", 0.4899, 0.195, 0.6778], ["O", 0.329, 0.7838, 0.7678], ["Pr", 0.4233, 0.1453, 0.9894], ["O", 0.4877, 0.6288, 0.5144], ["O", 0.0696, 0.6296, 0.9611], ["Pr", 0.5749, 0.887, 0.1918], ["O", 0.4152, 0.9898, 0.3093], ["O", 0.288, 0.5675, 0.0707], ["O", 0.0695, 0.1346, 0.5567], ["O", 0.1424, 0.3332, 0.1335], ["Pr", 0.8125, 0.7081, 0.6867], ["O", 0.3692, 0.9019, 0.5382], ["O", 0.8927, 0.0479, 0.4181], ["O", 0.9227, 0.3106, 0.0189], ["Pr", 0.6686, 0.6394, 0.0051], ["Pr", 0.7342, 0.0083, 0.514], ["O", 0.4461, 0.0058, 0.7609], ["Pr", 0.3407, 0.7157, 0.3908], ["O", 0.2933, 0.534, 0.314], ["Al", 0.9999, 0.7583, 0.931], ["O", 0.6039, 0.7952, 0.6547], ["O", 0.0837, 0.381, 0.5614], ["Al", 0.2561, 0.2516, 0.1984], ["O", 0.6209, 0.3538, 0.6557], ["O", 0.7182, 0.3009, 0.361], ["Pr", 0.2372, 0.0842, 0.4756], ["O", 0.2048, 0.8573, 0.1321], ["O", 0.9414, 0.2373, 0.2477], ["O", 0.5376, 0.0848, 0.4983], ["O", 0.2468, 0.168, 0.904], ["O", 0.244, 0.2534, 0.3494], ["O", 0.3096, 0.2445, 0.5989], ["Pr", 0.9362, 0.2431, 0.4521], ["O", 0.3821, 0.306, 0.1313], ["O", 0.1324, 0.7163, 0.3256], ["O", 0.2073, 0.6363, 0.533], ["O", 0.4495, 0.7184, 0.1985], ["O", 0.4114, 0.9492, 0.0821], ["Pr", 0.3537, 0.7506, 0.0162], ["Pr", 0.1436, 0.2341, 0.729], ["Pr", 0.8751, 0.0306, 0.2246], ["Pr", 0.167, 0.6483, 0.7368], ["O", 0.6789, 0.0305, 0.2855], ["Al", 0.8281, 0.8515, 0.0242], ["Pr", 0.9395, 0.4714, 0.8933], ["O", 0.0037, 0.1039, 0.0689], ["Al", 0.7678, 0.3124, 0.6579], ["O", 0.9786, 0.5698, 0.4434], ["Al", 0.4743, 0.9589, 0.4463], ["O", 0.3251, 0.5354, 0.7745], ["O", 0.9775, 0.8706, 0.0317], ["Al", 0.5963, 0.7357, 0.5157], ["Pr", 0.0105, 0.9573, 0.6562], ["O", 0.843, 0.7419, 0.913], ["Pr", 0.6268, 0.9351, 0.8194], ["O", 0.8215, 0.3253, 0.7977], ["O", 0.0093, 0.0929, 0.817], ["O", 0.1915, 0.9538, 0.3239], ["O", 0.2573, 0.1088, 0.1436], ["O", 0.57, 0.8445, 0.4129], ["O", 0.5059, 0.5199, 0.9797], ["Pr", 0.4898, 0.6416, 0.7512], ["O", 0.8392, 0.4088, 0.5614], ["O", 0.6688, 0.5434, 0.2587], ["O", 0.0049, 0.7837, 0.5535], ["Pr", 0.7889, 0.383, 0.1783], ["Pr", 0.4579, 0.4967, 0.1927], ["Al", 0.2984, 0.9741, 0.2013], ["O", 0.681, 0.5878, 0.7932], ["Pr", 0.6432, 0.4639, 0.4601], ["O", 0.8047, 0.9188, 0.6934], ["O", 0.6296, 0.2652, 0.1077], ["Pr", 0.5603, 0.2063, 0.2921]]}, "structure_after_r2scan": {"lattice_angstrom": [[11.576, -0.286, 0.23], [-0.286, 11.811, 0.039], [0.23, 0.039, 11.059]], "sites_fractional": [["O", 0.9604, 0.5573, 0.6941], ["Al", 0.011, 0.2512, 0.1135], ["Pr", 0.304, 0.4202, 0.5146], ["Al", 0.3245, 0.9023, 0.7163], ["O", 0.1227, 0.4204, 0.8407], ["O", 0.0155, 0.7795, 0.7482], ["O", 0.7484, 0.9732, 0.0106], ["Al", 0.0694, 0.6908, 0.4639], ["Al", 0.1191, 0.8526, 0.2406], ["Pr", 0.8349, 0.1505, 0.905], ["O", 0.9718, 0.8611, 0.236], ["O", 0.8111, 0.1633, 0.6032], ["Pr", 0.1477, 0.029, 0.9509], ["Pr", 0.6293, 0.4091, 0.8417], ["O", 0.7258, 0.676, 0.467], ["O", 0.1958, 0.9714, 0.742], ["O", 0.9254, 0.5406, 0.1829], ["O", 0.6274, 0.1271, 0.858], ["Pr", 0.3048, 0.4068, 0.9321], ["O", 0.7467, 0.4801, 0.9886], ["Pr", 0.1238, 0.5292, 0.21], ["Al", 0.9775, 0.4756, 0.5641], ["O", 0.4785, 0.386, 0.3999], ["O", 0.7577, 0.7913, 0.1532], ["O", 0.5475, 0.7751, 0.9399], ["Pr", 0.8647, 0.6909, 0.3019], ["O", 0.4627, 0.2996, 0.8678], ["Pr", 0.4762, 0.1749, 0.7054], ["O", 0.3189, 0.766, 0.7932], ["Pr", 0.4739, 0.1662, 0.0197], ["O", 0.4804, 0.6312, 0.5123], ["O", 0.0574, 0.6424, 0.942], ["Pr", 0.585, 0.8972, 0.1943], ["O", 0.4252, 0.0123, 0.3199], ["O", 0.2789, 0.5663, 0.0747], ["O", 0.0876, 0.128, 0.558], ["O", 0.1413, 0.3304, 0.1323], ["Pr", 0.8221, 0.7113, 0.6675], ["O", 0.3541, 0.9053, 0.5515], ["O", 0.9109, 0.0356, 0.4265], ["O", 0.9121, 0.3099, 0.02], ["Pr", 0.6578, 0.6382, 0.0426], ["Pr", 0.737, 0.0009, 0.5201], ["O", 0.4403, 0.9854, 0.7741], ["Pr", 0.3373, 0.7277, 0.4005], ["O", 0.2878, 0.5376, 0.3427], ["Al", 0.9829, 0.7584, 0.8999], ["O", 0.6083, 0.7974, 0.6505], ["O", 0.091, 0.3812, 0.5628], ["Al", 0.2561, 0.2562, 0.1951], ["O", 0.6239, 0.319, 0.6398], ["O", 0.7177, 0.3183, 0.3715], ["Pr", 0.2525, 0.0989, 0.4634], ["O", 0.2156, 0.8793, 0.11], ["O", 0.9314, 0.2388, 0.2515], ["O", 0.5439, 0.0786, 0.5212], ["O", 0.2454, 0.2005, 0.8948], ["O", 0.2405, 0.2608, 0.3524], ["O", 0.3145, 0.2354, 0.6072], ["Pr", 0.9569, 0.2327, 0.4557], ["O", 0.3802, 0.3267, 0.1275], ["O", 0.1319, 0.718, 0.3103], ["O", 0.1911, 0.6754, 0.5467], ["O", 0.4537, 0.72, 0.2038], ["O", 0.4337, 0.9616, 0.0858], ["Pr", 0.3544, 0.7522, 0.0226], ["Pr", 0.1349, 0.2447, 0.7324], ["Pr", 0.8799, 0.03, 0.2262], ["Pr", 0.1627, 0.6199, 0.75], ["O", 0.6893, 0.0326, 0.3042], ["Al", 0.8293, 0.8529, 0.0202], ["Pr", 0.937, 0.475, 0.9003], ["O", 0.003, 0.1113, 0.0666], ["Al", 0.7721, 0.2956, 0.6474], ["O", 0.997, 0.5602, 0.4314], ["Al", 0.4716, 0.9607, 0.4612], ["O", 0.3336, 0.5069, 0.7205], ["O", 0.9771, 0.8825, 0.9842], ["Al", 0.5944, 0.7355, 0.5078], ["Pr", 0.0072, 0.958, 0.6517], ["O", 0.8221, 0.7347, 0.9154], ["Pr", 0.6232, 0.9268, 0.8272], ["O", 0.8171, 0.3246, 0.7938], ["O", 0.0028, 0.1005, 0.8083], ["O", 0.2112, 0.9415, 0.3254], ["O", 0.2737, 0.1163, 0.1456], ["O", 0.5543, 0.8469, 0.414], ["O", 0.4987, 0.5394, 0.9439], ["Pr", 0.4839, 0.6439, 0.7516], ["O", 0.8496, 0.3926, 0.5487], ["O", 0.6517, 0.5375, 0.2365], ["O", 0.957, 0.7781, 0.5012], ["Pr", 0.7792, 0.3844, 0.1785], ["Pr", 0.4457, 0.499, 0.2166], ["Al", 0.3153, 0.9836, 0.1978], ["O", 0.6615, 0.5596, 0.7021], ["Pr", 0.6463, 0.4716, 0.4829], ["O", 0.8067, 0.9179, 0.6992], ["O", 0.6208, 0.2397, 0.1338], ["Pr", 0.5662, 0.2076, 0.3358]]}, "run_times": ["r²SCAN and HSE06 on the channel's crystal in our DFT code (8 atoms): 8 s on 16 vCPUs (Intel Xeon).", "melt, quench and vibrations of the glass with PET-MAD, 6 runs (100 atoms): 1,704 to 2,248 s each on 4 vCPUs (AMD EPYC).", "r²SCAN relaxation of the glass in our DFT code, 6 runs (100 atoms): 174 to 504 s each on 16 vCPUs (AMD EPYC).", "levels of the glass in our DFT code, once with HSE06 and twice with dielectric-dependent PBE0, 6 runs (100 atoms): 369 to 970 s each on 16 vCPUs (AMD EPYC, Intel Xeon).", "melt and quench of the insulator on the channel with PET-MAD, 10 runs (280 atoms): 522 to 3,411 s each on 16 vCPUs (AMD EPYC, Intel Xeon).", "r²SCAN relaxation of the stack in our DFT code, 10 runs (376 atoms): 216 to 668 s each on 16 vCPUs (AMD EPYC, Intel Xeon)."]}